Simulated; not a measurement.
{"formula": "CaMgCu2Si2", "space_group": "P-3m1", "property": "orbital make-up of the electronic states", "method": {"name": "r²SCAN, with Löwdin's projections of the states", "program": "our DFT code", "known_error": "In our tests on 61 crystals, our DFT code and VASP agreed within 0.05 eV on a centre and 1 point on a share nine times in ten, but another choice of orbitals often changes a share by 10 to 60% of itself, and typically moves a centre by 0.1 eV, or by 0.3 for an early metal's d and 0.7 for a metal's p."}, "notes": ["Our DFT code projects the states on free atoms' orbitals, made orthogonal by Löwdin's method, and our own script averages over energy, so counts and shares are approximate.", "A shell's centre is the mean energy of the middle 80% of its filled states, over all its element's atoms, and its marks are the means around their 10% and 90% points. Its count includes its share of the bonds, so a formally empty shell has one too.", "Energies are from the Fermi level, and states are counted down to −12 eV, or −17 for Si 3p. A shell may have gaps between its marks, so its centre is a mean and needn't be a level. Weight in a distant band can pull a mark far out, and the centre too.", "Densities of states are of both spins, and are converged to about 5%, except beside narrow peaks and in dips. Those at the Fermi level are averaged over about 0.1 eV, so beside a steep edge they take in its tail.", "The rest of the states lies in shells that aren't named, such as most elements' outer s, or in no orbital, as between the atoms. Most metals' empty p shells aren't projected on, so their neighbours' counts and shares take in part of that weight.", "The empty d shell of Ca is projected on for the shares, and not for the counts.", "The d shell of Ca is wide enough to take in part of the neighbours' states, so its weight at the Fermi level can be too high."], "structure": {"cell": {"a": 4.128, "c": 6.914}, "sites": [["Ca", "1a", 0, 0, 0], ["Mg", "1b", 0, 0, 0.5], ["Cu", "2d", "1/3", "2/3", 0.3178], ["Si", "2d", "1/3", "2/3", 0.7143]], "relaxed_in": "r²SCAN", "starting_structure": "a calculated one from the Alexandria database"}, "values": {"filled_shells": {"Cu 3d": {"electrons_per_atom": 9.7, "centre_eV": -3.71, "lower_mark_eV": -4.6, "upper_mark_eV": -2.7}, "Si 3p": {"electrons_per_atom": 3.8, "centre_eV": -2.89, "lower_mark_eV": -5.4, "upper_mark_eV": -0.6}}, "states_at_the_fermi_level_per_eV_per_atom": 0.32, "mean_states_per_eV_per_atom_in_ranges_from_the_fermi_level": {"−1.5 to 0 eV": 0.38, "−0.3 to 0 eV": 0.34, "0 to 0.3 eV": 0.33, "0 to 1.5 eV": 0.27}, "shares_at_the_fermi_level_percent": {"Si 3p": 55, "Ca 3d": 20, "Cu 3d": 12, "the rest": 13}, "states_at_the_fermi_level_per_eV_per_atom_of_its_element": {"Ca 3d": 0.38, "Cu 3d": 0.12, "Si 3p": 0.53}}, "ground_state": {"method": "r²SCAN", "program": "our DFT code", "energy_above_hull_meV_per_atom": 85, "magnetic_order": "none"}, "notes_on_the_results": {"notes": ["Within 1.5 eV of the Fermi level the density of states, per eV and atom and averaged over about 0.1 eV, is highest (0.46) at the lower end of that range. Within 1.5 eV of the Fermi level it is lowest (0.18) at +0.90 eV."]}, "run_times": {"this_property": ["Our DFT code, r²SCAN single point with density of states, 2 runs (6 atoms, 500 k-points, 3,240-point k-mesh for the density of states): 9 to 11 s each on 16 vCPUs (AMD EPYC).", "Of these, the runs added for the analysis of the shells (methods run: r²SCAN) used 2.9 vCPU-minutes.", "Of these, the runs added for the analysis of the Fermi level (methods run: r²SCAN) used 2.4 vCPU-minutes.", "A calculation may also rest on runs that weren't added for it."]}}